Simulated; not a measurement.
{"formula": "Ti4MoC5", "space_group": "R-3m", "property": "orbital make-up of the electronic states", "method": {"name": "r²SCAN, with Löwdin's projections of the states", "program": "our DFT code", "known_error": "In our tests on 61 crystals, our DFT code and VASP agreed within 0.05 eV on a centre and 1 point on a share nine times in ten, but another choice of orbitals often changes a share by 10 to 60% of itself, and typically moves a centre by 0.1 eV, or by 0.3 for an early metal's d and 0.7 for a metal's p."}, "notes": ["Our DFT code projects the states on free atoms' orbitals, made orthogonal by Löwdin's method, and our own script averages over energy, so counts and shares are approximate.", "A shell's centre is the mean energy of the middle 80% of its filled states, over all its element's atoms, and its marks are the means around their 10% and 90% points. Its count includes its share of the bonds, so a formally empty shell has one too.", "Energies are from the Fermi level, and states are counted down to −17 eV. A shell may have gaps between its marks, so its centre is a mean and needn't be a level. Weight in a distant band can pull a mark far out, and the centre too.", "Densities of states are of both spins, and are converged to about 5%, except beside narrow peaks and in dips. Those at the Fermi level are averaged over about 0.1 eV, so beside a steep edge they take in its tail.", "The rest of the states lies in shells that aren't named, such as most elements' outer s, or in no orbital, as between the atoms. Most metals' empty p shells aren't projected on, so their neighbours' counts and shares take in part of that weight."], "values": {"filled_shells": {"Ti 3d": {"electrons_per_atom": 2.7, "centre_eV": -3.57, "lower_mark_eV": null, "upper_mark_eV": -1.5}, "Mo 4d": {"electrons_per_atom": 4.9, "centre_eV": null, "lower_mark_eV": null, "upper_mark_eV": -0.9}, "C 2p": {"electrons_per_atom": 3.3, "centre_eV": -3.72, "lower_mark_eV": -5.8, "upper_mark_eV": -1.6}}, "states_at_the_fermi_level_per_eV_per_atom": 0.21, "mean_states_per_eV_per_atom_in_ranges_from_the_fermi_level": {"−1.5 to 0 eV": 0.21, "−0.3 to 0 eV": 0.18, "0 to 0.3 eV": 0.31, "0 to 1.5 eV": 0.43}, "shares_at_the_fermi_level_percent": {"Ti 3d": 40, "C 2p": 31, "Mo 4d": 25, "the rest": 3}, "states_at_the_fermi_level_per_eV_per_atom_of_its_element": {"Ti 3d": 0.22, "Mo 4d": 0.53, "C 2p": 0.13}}, "structure": {"cell": {"a": 3.056, "c": 37.658}, "sites": [["Ti", "6c", 0, 0, 0.1997], ["Ti", "6c", 0, 0, 0.4005], ["Mo", "3a", 0, 0, 0], ["C", "3b", 0, 0, 0.5], ["C", "6c", 0, 0, 0.0999], ["C", "6c", 0, 0, 0.2998]], "relaxed_in": "r²SCAN", "starting_structure": "a calculated one, made by putting other elements into a structure from the Materials Project or the Crystallography Open Database and relaxing it with the learned potential PET-OMat"}, "ground_state": {"method": "r²SCAN", "program": "our DFT code", "energy_above_hull_meV_per_atom": 48, "magnetic_order": "none"}, "notes_on_the_results": {"notes": ["Part of Mo 4d lies far down, among the s bands, which pull its lower mark down to −10.0 eV, and can pull its centre too, which comes out at −4.63 eV, so neither is given as a value.", "Part of Ti 3d lies far down, among the s bands, which pull its lower mark down to −8.7 eV, so that isn't given as a value.", "Within 1.5 eV of the Fermi level the density of states, per eV and atom and averaged over about 0.1 eV, is highest (0.62) at +1.25 eV. Within 1.5 eV of the Fermi level it is lowest (0.17) at −0.20 eV."]}, "run_times": {"this_property": ["Our DFT code, r²SCAN single point with density of states (10 atoms, 13×13×13 k-mesh, 25×25×25 k-mesh for the density of states): 44 s on 16 vCPUs (AMD EPYC)."]}}